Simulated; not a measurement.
{"formula": "Sr5Ag5Zn2", "space_group": "C2/m", "property": "orbital make-up of the electronic states", "method": {"name": "r²SCAN, with Löwdin's projections of the states", "program": "our DFT code", "known_error": "In our tests on 61 crystals, our DFT code and VASP agreed within 0.05 eV on a centre and 1 point on a share nine times in ten, but another choice of orbitals often changes a share by 10 to 60% of itself, and typically moves a centre by 0.1 eV, or by 0.3 for an early metal's d and 0.7 for a metal's p."}, "notes": ["Our DFT code projects the states on free atoms' orbitals, made orthogonal by Löwdin's method, and our own script averages over energy, so counts and shares are approximate.", "A shell's centre is the mean energy of the middle 80% of its filled states, over all its element's atoms, and its marks are the means around their 10% and 90% points. Its count includes its share of the bonds, so a formally empty shell has one too.", "In our tests against measurement (in arXiv:1505.05245 and arXiv:2007.11150), r²SCAN put the d states of Zn and Cd 1.6 to 3.2 eV too high.", "Energies are from the Fermi level, and states are counted down to −12 eV, or −17 for Zn 3d. A shell may have gaps between its marks, so its centre is a mean and needn't be a level. Weight in a distant band can pull a mark far out, and the centre too.", "Densities of states are of both spins, and are converged to about 5%, except beside narrow peaks and in dips. Those at the Fermi level are averaged over about 0.1 eV, so beside a steep edge they take in its tail.", "The empty d shell of Sr is projected on for the shares, and not for the counts.", "The d shell of Sr is wide enough to take in part of the neighbours' states, so its weight at the Fermi level can be too high."], "caution": "Some of these results are doubtful; see the notes after them.", "structure": {"cell": {"a": 16.442, "b": 4.449, "c": 12.515, "beta": 130.99}, "sites": [["Sr", "2a", 0, 0, 0], ["Sr", "4i", 0.106, 0, 0.4168], ["Sr", "4i", 0.2009, 0, 0.8254], ["Ag", "2d", 0, 0.5, 0.5], ["Ag", "4i", 0.2628, 0, 0.3305], ["Ag", "4i", 0.4466, 0, 0.1555], ["Zn", "4i", 0.3507, 0, 0.7381]], "relaxed_in": "r²SCAN", "starting_structure": "a calculated one from the Alexandria database"}, "values": {"filled_shells": {"Ag 4d": {"electrons_per_atom": 9.9, "centre_eV": -5.02, "lower_mark_eV": -5.5, "upper_mark_eV": -4.5}, "Zn 3d": {"electrons_per_atom": 10.0, "centre_eV": -7.63, "lower_mark_eV": -7.7, "upper_mark_eV": -7.5}}, "states_at_the_fermi_level_per_eV_per_atom": 0.55, "mean_states_per_eV_per_atom_in_ranges_from_the_fermi_level": {"−1.5 to 0 eV": 0.37, "−0.3 to 0 eV": 0.47, "0 to 0.3 eV": 0.61, "0 to 1.5 eV": 0.74}, "shares_at_the_fermi_level_percent": {"Sr 4d": 52, "Ag 4d": 2, "the rest": 46}, "states_at_the_fermi_level_per_eV_per_atom_of_its_element": {"Sr 4d": 0.68, "Ag 4d": 0.028, "Zn 3d": 0.005}}, "ground_state": {"method": "r²SCAN", "program": "our DFT code", "energy_above_hull_meV_per_atom": 47, "magnetic_order": "none"}, "notes_on_the_results": {"notes": ["Within 1.5 eV of the Fermi level the density of states, per eV and atom and averaged over about 0.1 eV, is highest (0.84) at +0.45 eV. Within 1.5 eV of the Fermi level it is lowest (0.21) at −1.15 eV.", "The rest of the states lies in shells that aren't named, such as most elements' outer s, or in no orbital, as between the atoms. At the Fermi level it is so large that the named shells are a poor description. Most metals' empty p shells aren't projected on, so their neighbours' counts and shares take in part of that weight."]}, "run_times": {"this_property": ["Our DFT code, r²SCAN single point with density of states, 2 runs (12 atoms, 9×9×9 k-mesh, 16×16×16 k-mesh for the density of states): 3.9 to 4.1 min each on 16 vCPUs (AMD EPYC).", "Of these, the runs added for the analysis of the shells (methods run: r²SCAN) used 65 vCPU-minutes.", "Of these, the runs added for the analysis of the Fermi level (methods run: r²SCAN) used 63 vCPU-minutes.", "A calculation may also rest on runs that weren't added for it."]}}